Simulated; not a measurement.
{"material": "amorphous Zr₅₈Mo₃₄Ni₈", "family": "amorphous metals", "design": {"base": "Zr", "second": "Ni", "second_percent": 8, "third": "Mo", "third_percent": 34, "fourth": null, "fourth_percent": 0}, "nominal_atomic_percent": {"Mo": 34.0, "Ni": 8.0, "Zr": 58.0}, "method": "One cell of this glass, which learned potentials quenched from the melt and DFT then relaxed. One cell's values scatter about the glass's. So fast a quench leaves more disorder than a real glass has, and the composition may really crystallise or unmix. VASP then calculated the cells in r²SCAN at one k-point, without spin. A cell counts as relaxed if no force is over 0.15 eV/Å. For the moduli, our DFT code relaxed the atoms of this cell further, to a tolerance of 0.01 eV/Å, in r²SCAN at one k-point, at VASP's volume and with spin treated as in VASP. Atoms moved by up to 0.26 Å, so the moduli are of a slightly different structure from the other values'. Our DFT code then relaxed the atoms again under each of six strains, at ±1%. A cell gives no moduli if an atom then moves by over 0.15 Å. One k-point is coarse for a metal, so a finer mesh could move the moduli either way. The moduli are Voigt's averages, an upper bound. Neighbours are counted within the mean of their solid-angle shells, and their means are over the atoms. The mean bond length averages each kind of bond's median. The formation energy is from the elements' crystals and molecules, whose runs had their own cutoff and k-meshes, with no correction.", "check_against_measurements": {"summary": "Against measurements on amorphous metals, this method's mean error, and its root-mean-square error in a change, were: density 3% high and 9% (31 cases); Young's modulus 9% low and 17% (58 cases, and 2 with no value). Over amorphous materials of all sorts, they were 1% high and 2% for 50 bond lengths, and 1% high and 13% for 53 coordination numbers. No formation energy or thermal conductivity was compared. Magnetisations were compared almost only for alloys rich in Fe, Co and Ni. The spins start parallel, so a dilute alloy can keep a moment here and really be no ferromagnet, as Co₄₅Y₅₅ did, with 0.12 T. Moduli for which DFT relaxed the atoms under strain, as here, weren't compared with measurements. In those that were, a learned potential proposed how the atoms shift, which relaxes them less fully, and so gives stiffer values. So this record's method is probably further below measured moduli, on average, than that comparison shows.", "properties": {"density": {"bar": "missed, with an error in a change of 9%, against a bar of 5.5% and 80% for predicting no change", "least_change_taken_as_resolved": "10%"}, "Young's modulus": {"bar": "unchecked", "least_change_taken_as_resolved": "22%"}}}, "atoms_in_the_cell": {"Mo": 34, "Ni": 8, "Zr": 58}, "density_g_per_cm3": 7.65, "youngs_modulus_gpa": 66.715, "mean_coordination": 12.62, "mean_bond_length_angstrom": 3.068, "formation_energy_ev_per_atom": 0.072, "bulk_modulus_gpa": 124.57, "shear_modulus_gpa": 23.645, "failures": [], "structure_from_the_learned_potential": {"cubic_cell_side_angstrom": 12.517, "positions_angstrom": {"Mo": [[0.184, 5.063, 9.567], [3.26, 2.634, 2.637], [11.907, 2.522, 8.851], [4.458, 8.025, 6.559], [7.604, 7.684, 11.381], [11.458, 6.458, 2.156], [10.234, 3.821, 10.589], [1.43, 1.112, 3.512], [11.054, 2.589, 6.168], [3.272, 10.277, 0.688], [8.771, 9.61, 10.459], [10.194, 3.097, 0.528], [7.691, 3.705, 1.599], [5.457, 1.727, 1.765], [4.803, 6.951, 3.921], [2.207, 9.003, 6.147], [5.891, 2.896, 8.709], [0.409, 7.609, 3.811], [5.452, 9.682, 2.255], [3.997, 1.121, 8.329], [3.797, 11.787, 2.706], [10.522, 4.526, 7.892], [0.528, 7.562, 10.462], [8.778, 1.018, 5.613], [4.883, 4.638, 9.969], [12.439, 9.713, 4.86], [1.695, 3.45, 4.765], [2.969, 8.683, 11.183], [10.941, 0.449, 7.66], [2.023, 11.44, 4.854], [0.834, 4.295, 7.108], [1.12, 11.091, 2.439], [3.037, 11.698, 7.238], [10.473, 11.056, 12.48]], "Ni": [[6.565, 5.314, 4.217], [9.425, 12.036, 2.975], [9.261, 7.778, 2.015], [2.188, 3.618, 0.622], [6.22, 5.55, 11.969], [4.192, 4.423, 4.259], [8.117, 9.678, 3.334], [8.049, 11.904, 11.405]], "Zr": [[6.251, 0.271, 9.917], [4.338, 7.533, 0.668], [2.412, 6.149, 5.459], [11.712, 5.085, 4.916], [9.731, 2.259, 3.407], [12.129, 5.469, 12.317], [2.115, 5.615, 2.475], [5.071, 7.258, 9.836], [5.552, 12.187, 0.359], [12.379, 7.24, 7.218], [9.09, 10.896, 5.375], [10.239, 6.867, 9.71], [5.705, 5.815, 6.866], [8.067, 3.603, 6.236], [10.034, 9.082, 7.354], [11.645, 0.059, 4.593], [0.291, 2.62, 11.67], [4.949, 10.364, 5.136], [6.934, 7.143, 1.944], [7.395, 2.895, 11.48], [0.699, 10.734, 12.004], [12.492, 3.388, 2.34], [4.311, 2.429, 11.621], [2.333, 0.703, 0.668], [1.307, 1.374, 6.714], [10.623, 8.336, 12.308], [8.487, 11.44, 8.388], [8.415, 0.843, 1.028], [7.127, 8.066, 5.004], [8.803, 2.04, 8.543], [7.716, 5.127, 9.327], [9.003, 5.233, 3.378], [4.002, 1.018, 4.916], [8.043, 10.098, 0.909], [8.958, 5.62, 12.515], [6.48, 2.747, 3.956], [11.303, 10.12, 9.778], [5.838, 9.762, 11.26], [2.878, 8.854, 3.365], [2.649, 6.342, 8.443], [5.002, 10.276, 8.294], [1.042, 8.082, 0.884], [6.76, 12.13, 3.452], [2.646, 5.557, 11.546], [1.962, 9.462, 8.914], [0.834, 0.224, 9.564], [5.028, 4.638, 1.603], [3.873, 3.502, 6.692], [11.662, 0.538, 1.403], [0.027, 10.92, 7.111], [10.295, 0.739, 10.869], [6.374, 0.635, 6.734], [11.001, 9.966, 2.454], [10.207, 7.93, 4.476], [9.105, 6.296, 6.643], [3.446, 11.823, 10.57], [2.335, 3.123, 9.373], [7.334, 8.333, 8.271]]}}, "structure_relaxed_by_dft": {"cubic_cell_side_angstrom": 12.511, "positions_angstrom": {"Mo": [[0.165, 5.089, 9.566], [3.3, 2.749, 2.728], [11.905, 2.459, 8.831], [4.575, 7.981, 6.392], [7.668, 7.78, 11.502], [11.188, 6.291, 1.986], [10.197, 3.838, 10.588], [1.393, 1.16, 3.502], [11.084, 2.46, 6.209], [3.252, 10.258, 0.646], [8.633, 9.697, 10.442], [10.233, 3.231, 0.607], [7.78, 3.533, 1.73], [5.37, 1.797, 1.77], [4.854, 7.015, 3.871], [2.301, 8.993, 6.27], [6.009, 2.921, 8.562], [0.334, 6.892, 3.669], [5.459, 9.755, 2.229], [4.012, 1.242, 8.362], [3.762, 11.773, 2.73], [10.515, 4.536, 8.026], [0.56, 7.627, 10.506], [8.76, 1.043, 5.584], [4.853, 4.564, 9.907], [0.206, 9.186, 4.806], [1.608, 3.5, 4.728], [2.964, 8.624, 11.11], [10.861, 0.375, 7.56], [2.032, 11.369, 4.839], [0.827, 4.313, 7.162], [1.151, 11.04, 2.393], [3.048, 11.705, 7.214], [10.402, 11.142, 12.411]], "Ni": [[6.6, 5.351, 4.298], [9.48, 12.007, 2.973], [9.245, 7.875, 1.882], [2.209, 3.587, 0.583], [6.175, 5.476, 11.89], [4.195, 4.536, 4.247], [8.146, 9.737, 3.329], [7.957, 12.078, 11.395]], "Zr": [[6.159, 0.138, 9.843], [4.328, 7.51, 0.67], [2.303, 6.228, 5.46], [11.472, 4.958, 5.201], [9.84, 2.291, 3.469], [12.08, 5.521, 12.198], [2.412, 5.619, 2.377], [5.153, 7.159, 9.887], [5.551, 12.279, 0.382], [12.36, 7.262, 7.328], [9.166, 10.901, 5.379], [10.172, 6.958, 9.722], [5.769, 5.72, 6.873], [8.207, 3.662, 6.281], [10.036, 9.036, 7.27], [11.701, 12.479, 4.53], [0.284, 2.688, 11.635], [4.959, 10.38, 5.154], [6.946, 7.221, 2.012], [7.377, 2.843, 11.499], [0.662, 10.751, 12.046], [0.051, 3.561, 2.33], [4.264, 2.465, 11.581], [2.337, 0.743, 0.666], [1.291, 1.32, 6.673], [10.674, 8.437, 12.26], [8.498, 11.383, 8.391], [8.501, 0.844, 1.07], [7.225, 8.148, 5.04], [8.744, 1.972, 8.612], [7.709, 5.092, 9.372], [8.978, 5.268, 3.419], [3.984, 0.981, 4.876], [8.033, 10.187, 0.927], [8.879, 5.644, 12.49], [6.426, 2.78, 4.14], [11.237, 10.164, 9.684], [5.724, 9.75, 11.335], [2.882, 8.792, 3.36], [2.664, 6.479, 8.449], [4.746, 10.003, 8.371], [1.031, 8.035, 1.003], [6.823, 12.227, 3.501], [2.626, 5.556, 11.511], [1.703, 9.631, 9.004], [0.842, 0.232, 9.572], [5.247, 4.619, 1.552], [3.818, 3.478, 6.577], [11.737, 0.613, 1.4], [0.031, 10.826, 6.95], [10.32, 0.718, 10.831], [6.325, 0.658, 6.743], [11.052, 10.012, 2.425], [10.24, 7.901, 4.33], [9.052, 6.372, 6.723], [3.433, 11.835, 10.616], [2.321, 3.161, 9.328], [7.281, 8.324, 8.279]]}}, "run_times": ["tight r²SCAN relaxation in our DFT code, 6 runs (100 atoms): 53 to 276 s each on 16 vCPUs (AMD EPYC, Intel Xeon).", "r²SCAN relaxations in our DFT code at a strain of each sign, 22 runs (100 atoms): 74 to 445 s each on 16 vCPUs (AMD EPYC, Intel Xeon)."]}